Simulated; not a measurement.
{"formula": "In2USnCl8", "space_group": "P-1", "property": "magnetic ordering temperature, exchange couplings and magnons", "method": {"name": "r²SCAN+rVV10 fit to collinear orders' energies, with a classical Monte Carlo", "program": "The DFT code and UppASD 6.0.2", "known_error": "Our tests had too few crystals with such spins to give its error."}, "notes": ["These values belong to the calculated collinear order, which may well not be the real one, and another order would have others.", "The couplings are from the energies of collinear orders, with the relaxed crystal held. 14 runs were made, in cells of up to 24 atoms. The k-meshes have 12 to 18 points.", "The Curie–Weiss temperature is much rougher than an ordering temperature, and can have the wrong sign where couplings compete.", "With the same couplings, quantum spins S would have mean-field and Curie–Weiss temperatures (S + 1)/S times as large as these classical ones.", "The remaining notes are on the crystal's structure and ground state.", "A partly filled 5f shell has several states in r²SCAN, and a calculation can end in one that is up to 0.1 eV per atom above the lowest, with another gap and another ranking of the magnetic orders. In our tests against measurement, r²SCAN bound uranium's fluorides and chlorides too strongly, by 0.06 to 0.24 eV per atom, and most at its highest valences.", "The ground state's moments on uranium are the spins alone, without the orbital moments that spin–orbit coupling brings. The real moments on uranium, and their order, may be quite different, or they may vanish.", "r²SCAN puts the filled 5f levels of uranium too high and the empty ones too low, so the real gap may be much wider than r²SCAN's, as it was by 1.5 to 2 eV in our tests of three dioxides.", "With spin–orbit coupling a gap in r²SCAN+rVV10 is usually too narrow, so it needn't be nearer the real one than the gap without.", "r²SCAN+rVV10 can choose the wrong magnetic order, or give one to a crystal that really has none."], "caution": "Some of these results are doubtful; see the notes after them.", "structure": {"cell": {"a": 6.125, "b": 8.387, "c": 7.813, "alpha": 105.15, "beta": 89.14, "gamma": 109.95}, "sites": [["In", "2i", 0.3616, 0.7044, 0.4941], ["U", "1a", 0, 0, 0], ["Sn", "1c", 0, 0.5, 0], ["Cl", "2i", 0.1293, 0.4328, 0.6552], ["Cl", "2i", 0.1446, 0.9687, 0.686], ["Cl", "2i", 0.2883, 0.8607, 0.1007], ["Cl", "2i", 0.2884, 0.3361, 0.1175]], "relaxed_in": "r²SCAN+rVV10", "starting_structure": "a calculated one from the Alexandria database"}, "values": {"curie_temperature_K": null}, "ground_state": {"method": "r²SCAN+rVV10", "program": "dft", "energy_above_hull_meV_per_atom": 85, "magnetic_order": "ferromagnetic", "kind_of_order_is_decided_in_this_method": false}, "notes_on_the_results": {"notes": ["The fit is too poor for any of the figures below to be given as a value. Such a misfit comes from couplings of more than two spins, from orbitals that are filled differently in different orders, or from longer couplings than could be fitted.", "They are fitted to E = −Σ J e·e over pairs of unit vectors, so a positive J favours parallel spins. There are 4 couplings, out to 8.5 Å, which take in those of longer bonds. Of the couplings, 1 is too small to tell from none, and taken as none. The fit misses the energies by 0.03 meV per spin, where those energies span 0.29 meV per spin. The spins are U 2.0 μB, by the orders' net moments. Spin–orbit coupling is left out, and the functional describes the f moments of U badly, so what follows may be far from the truth.", "The chief couplings in meV, each with the first atom's number of such neighbours: U–U +0.08 (2 at 6.12 Å), +0.04 (2 at 7.81 Å), −0.03 (2 at 8.39 Å).", "All of one atom's couplings add up to: U +0.19 meV.", "Cooled in UppASD, the model ends in another collinear order, 0.05 meV per spin below this order. That gain is 36.6% of the cooled state's energy. In that state the U–U pairs at 8.39 Å that are parallel in this order have a mean cosine of −1.00. The gain is under twice what the fit misses its own energies by, so it doesn't show which state is really lower.", "In a classical Monte Carlo (UppASD) the cooled state orders at 0.77 K, against 1.1 K in mean field. That state isn't the collinear order that was calculated. The Curie–Weiss temperature is +0.72 K for these classical spins.", "The remaining notes are on the crystal's structure and ground state.", "The crystal's relaxation moved far from the starting structure.", "The magnetic order is undecided, since the lowest states are too close to rank with confidence."]}, "run_times": {"this_property": ["r²SCAN+rVV10 single point, 14 runs (24 atoms, spin-polarised): from 18 s (12 k-points) to 38 s (18 k-points) on 16 vCPUs (Intel Xeon), summing to 6.6 min.", "UppASD, classical Heisenberg Monte Carlo temperature scan with the model's ground state (1 spin and 3 couplings per cell, supercells of some thousands of spins): 26 s on 16 vCPUs (AMD EPYC).", "Together these used 1.9 vCPU-hours."]}}